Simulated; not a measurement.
{"formula": "Ti3Co2Pt", "space_group": "P4/mmm", "property": "magnetocrystalline anisotropy and orbital moments", "method": {"name": "r²SCAN with spin–orbit coupling, in the projected form, by second variation, summed by tetrahedra", "program": "dft", "known_error": "On 20 ferromagnetic metals in our tests, given their measured structures and orders, it had the measured easy direction for 16 and the anisotropy constant within a factor of two for 10, but another order can reverse its sign. r²SCAN has no unique form for spins that can tilt. On 60 random magnets with small cells, in the DFT code but with smearing, older PAW data and coarser k-meshes, the spin–orbit part in its multicollinear form, which we trust less, differed from the projected form's by a median of 21%, and had the other sign for 6. In the projected form, second variation came within 10% of self-consistent runs for 56 of the 58 of those that had both."}, "notes": ["With so heavy an element, second variation can be a third off a self-consistent result.", "The anisotropy is for 0 K, and includes the dipolar energy. We haven't tested the orbital moments against measurements.", "An element's sites are numbered as they come in the structure.", "The remaining notes are on the crystal's structure and ground state.", "r²SCAN puts the magnetic metals Cr, Fe and Co too low in energy beside many of their compounds, so one that has been made can seem unstable, most of all where that element is among its competing phases.", "r²SCAN can give a metal moments that are too large, or that the real one lacks, and can choose the wrong order."], "caution": "Some of these results are doubtful; see the notes after them.", "values": {"anisotropy_constant_MJ_per_m3": 0.042, "anisotropy_energy_meV_per_magnetic_atom": 0.011, "easy_axis": "c", "direction_is_clear_of_the_k_point_error": false, "spin_magnetisation_T": 0.38, "orbital_moments_μB": {"spins along c": {"Ti1": -0.007, "Ti2": -0.001, "Co": 0.048, "Pt": 0.001}, "spins along [110]": {"Ti1": -0.012, "Ti2": 0.013, "Co": 0.047, "Pt": 0.01}}}, "structure": {"cell": {"a": 3.076, "c": 9.015}, "sites": [["Ti", "1a", 0, 0, 0], ["Ti", "2g", 0, 0, 0.3209], ["Co", "2h", 0.5, 0.5, 0.1649], ["Pt", "1d", 0.5, 0.5, 0.5]], "relaxed_in": "r²SCAN", "starting_structure": "a calculated one from the Alexandria database"}, "ground_state": {"method": "r²SCAN", "program": "dft", "energy_above_hull_meV_per_atom": 48, "magnetic_order": "ferromagnetic", "kind_of_order_is_decided_in_this_method": false}, "notes_on_the_results": {"notes": ["Spin–orbit coupling is added to the collinear state by second variation. In r²SCAN the spin moments within atomic spheres are Ti1 −0.18, Ti2 0.04, Co 1.56, Pt 0.07 μB.", "The easy axis comes out as c. Spins at right angles to it, along [110], cost 0.0112 meV per magnetic atom more, so K = 0.042 MJ/m³, to within about 0.060 from the k-points and how they are summed. K is too near its error, so which direction is easier isn't settled.", "In meV per magnetic atom, the energy along [110] less that along c is made of +0.0341 from spin–orbit coupling in second variation with smearing, −0.0168 from removing the smearing and −0.0061 from the dipolar fields between the atoms (without a sample's shape). Half the change in each element's spin–orbit energy is Ti +0.0034, Co +0.0064, Pt +0.0219. That splits what two elements cause together equally between them, and would add up to the first part if second order were exact.", "Orbital moments are means over a site's atoms, projected on orthogonalised (Löwdin) atomic orbitals, in second variation, and positive where parallel to the atom's spin.", "The anisotropy field 2|K|/M would be 0.276 T and the hardness 0.60, but no field, magnetic hardness or energy product is given as a value, since K's sign isn't settled.", "The dipolar part is summed over the spin density of the run without spin–orbit coupling. It leaves out each atom's field on itself, taking an atom to be all the points that lie nearest to it. With touching spheres as the atoms, it would be −0.0063 meV per magnetic atom, in place of −0.0061.", "In its projected form, r²SCAN sees the spin density only along the direction that is being tested, so a tilt of the spins away from that direction has no exchange field.", "The finest k-mesh has 11,664 points. The directions' energies are summed on it by tetrahedra, which have no smearing but converge more slowly with the k-mesh. The density, the spin and orbital moments and the elements' shares have a Gaussian smearing of 0.1 eV. The PAW data and the cutoff, of 627 eV, are the defaults of the DFT code.", "The remaining notes are on the crystal's structure and ground state.", "The crystal's relaxation moved far from the starting structure.", "The magnetic order is undecided, since the lowest states are too close to rank with confidence."]}, "run_times": {"this_property": ["r²SCAN single point (6 atoms, 432 k-points, spin-polarised): 49 s on 4 vCPUs (Intel Xeon).", "NumPy and SciPy, dipolar sum over the spin density: 7 s on 4 vCPUs (Intel Xeon).", "r²SCAN single point with force-theorem magnetic anisotropy, continued from the converged state, 2 runs (6 atoms, 432 k-points, spin-polarised): 5.3 min (3,456-point k-mesh for the non-self-consistent bands) and 9.3 min (11,664-point k-mesh for the non-self-consistent bands) on 4 vCPUs (Intel Xeon).", "Together these used 62 vCPU-minutes."]}}